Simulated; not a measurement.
{"formula": "CdZn4Se5", "space_group": "R3m", "property": "point defect", "of": {"defect": "Zn on Cd's site"}, "method": {"name": "HSE06 supercell at one k-point, with the atoms held where r²SCAN left them after a search in PBEsol, and corrected for its size", "program": "VASP 6.6.1, with our DFT code for the band gap and the permittivities, and pydefect 0.10.1 for the correction"}, "notes": ["Charges from +2 to −2 were calculated, in a supercell of 70 atoms whose images lie 10.7 Å apart. There, at one mean-value k-point, away from Γ, VASP relaxed 16 defect structures with PBEsol, and then, with r²SCAN, the best at each charge that the defect held. A relaxation stops, often at its first step in the second functional, once it is predicted to gain under 4 meV more in the first or 8 meV in the second, and that gain is counted. One that runs out of steps may have up to 50 meV left. The size correction (after Kumagai and Oba) uses a static permittivity of 9.6 to 9.8 by axis.", "An electron that might trap itself beside it wasn't sought. Only the nearest neighbours are listed, so longer bonds may be left out.", "The remaining notes are on the crystal's structure and ground state.", "The gap in r²SCAN is typically 20 to 30% too narrow, by our tests."], "caution": "The crystal's structure or ground state is in some doubt; see the notes after the results.", "structure": {"cell": {"a": 4.061, "c": 50.14}, "sites": [["Cd", "3a", 0, 0, 0], ["Zn", "3a", 0, 0, 0.1979], ["Zn", "3a", 0, 0, 0.4018], ["Zn", "3a", 0, 0, 0.5958], ["Zn", "3a", 0, 0, 0.7998], ["Se", "3a", 0, 0, 0.0526], ["Se", "3a", 0, 0, 0.2468], ["Se", "3a", 0, 0, 0.4507], ["Se", "3a", 0, 0, 0.6445], ["Se", "3a", 0, 0, 0.8487]], "relaxed_in": "r²SCAN", "starting_structure": "a calculated one from the Alexandria database"}, "values": {"host_band_gap_eV": 1.91, "stable_charges": [0], "transition_levels": []}, "ground_state": {"method": "r²SCAN", "program": "our DFT code", "energy_above_hull_meV_per_atom": 17, "magnetic_order": "none"}, "notes_on_the_results": {"notes": ["VASP then ran HSE06 on two of the defect's structures and on the perfect cell, with the atoms held. Those are the states that were stable in r²SCAN or might become so, and the hybrid hasn't tested any other charge. The valence-band top is the perfect cell's highest level, moved by r²SCAN's step from its k-point to the true top, and the gap of 1.9 eV is HSE06's by our DFT code.", "The defect is neutral at every Fermi level, with no level found in the gap. No positive state was found to be stable in the gap (though the crossing (+1/0) lies only 0.23 eV inside the valence band). No negative state was found to be stable in the gap.", "Counting from the valence-band top, the study from r²SCAN's energies, in the same gap, has no level in the gap.", "At a charge of 0, it has 4 Se at 2.43 to 2.52 Å, where Cd had 4 Se at 2.59 to 2.64 Å.", "The remaining notes are on the crystal's structure and ground state.", "Another structure of this formula, one from the Materials Project in space group I-4m2, lies 8 meV per atom below the crystal."], "on_the_method": {"known_error": "This sort of defect wasn't checked systematically, but donors' levels deeper than 0.1 eV were 0.3 eV from measured ones on average, and anion vacancies' 0.5 eV."}}, "run_times": {"this_property": ["Our DFT code, r²SCAN single point (10 atoms, 49 k-points): 9 s on 4 vCPUs (AMD EPYC).", "Our DFT code, HSE06 single point (10 atoms, 100 k-points): 84 s on 16 vCPUs (AMD EPYC).", "Our DFT code, r²SCAN single point with band energies (10 atoms, 100 k-points, bands at 4 k-points): 11 s on 4 vCPUs (AMD EPYC).", "Our DFT code, r²SCAN DFPT Γ-point phonons, permittivity and Born charges with their ground state (10 atoms, 121 k-points, further k-points of its own for the field's response): 79 s on 16 vCPUs (AMD EPYC).", "pydefect, finite-size charge corrections, 18 runs: 2 to 5 s each on 4 vCPUs (AMD EPYC), summing to 43 s.", "Its runs, timed or not, include those on the perfect crystal, and the semilocal search for the defect's structures."]}}